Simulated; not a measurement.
{"formula": "Sc2GeS4", "space_group": "Pnma", "property": "Bader charges", "method": {"name": "r²SCAN, with Bader's analysis of the density", "program": "our DFT code", "known_error": "In our tests on over 100 crystals, our DFT code's and VASP's mean charges of an element differed by 0.01 e in the median, and by about 0.3 e at most, in perchlorates, where our DFT code's match a calculation with all the electrons."}, "notes": ["Sites are numbered by element in the order of the structure's list, and are given only where an element's atoms differ by 0.05 e or more.", "A Bader charge is not an oxidation state: in a salt it's usually smaller, and in an alloy it also counts how the atoms share the space.", "Our own script averages the atoms' charges, and gives any maximum of the density on a bond between two like atoms of a non-metal or metalloid to those atoms.", "The remaining notes are on the crystal's structure and ground state.", "The gap in r²SCAN is typically 20 to 30% too narrow, by our tests."], "structure": {"cell": {"a": 11.869, "b": 3.719, "c": 13.451}, "sites": [["Sc", "4c", 0.0797, 0.25, 0.1195], ["Sc", "4c", 0.0823, 0.25, 0.5863], ["Ge", "4c", 0.3055, 0.25, 0.329], ["S", "4c", 0.0827, 0.25, 0.9255], ["S", "4c", 0.2884, 0.25, 0.6644], ["S", "4c", 0.3784, 0.25, 0.9667], ["S", "4c", 0.4631, 0.25, 0.2204]], "relaxed_in": "r²SCAN", "starting_structure": "a calculated one from the Alexandria database"}, "values": {"mean_charges_e": {"Sc": 1.87, "Ge": 0.95, "S": -1.17}, "charges_of_unlike_sites_e": {"S1": -1.13, "S2": -1.22, "S3": -1.21, "S4": -1.14}, "mean_basin_volumes_Å3": {"Sc": 10.2, "Ge": 19.0, "S": 27.2}}, "ground_state": {"method": "r²SCAN", "program": "our DFT code", "energy_above_hull_meV_per_atom": 78, "magnetic_order": "none"}, "run_times": {"this_property": ["Our DFT code, r²SCAN single point with Bader charges (28 atoms, 84 k-points): 19 s on 16 vCPUs (AMD EPYC)."]}}